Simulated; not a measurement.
{"formula": "RhSbAs", "space_group": "P2_1/c", "property": "Seebeck coefficient against doping and temperature", "of": {"carriers": "electrons"}, "method": {"name": "Boltzmann equation at a constant relaxation time, on HSE06's bands with spin–orbit coupling, as our own script fitted them to its levels and r²SCAN's", "program": "The DFT code and BoltzTraP2 26.3.1", "known_error": "In our tests on 16 doped crystals with gaps under 1 eV in r²SCAN, it missed 66 measured coefficients by 20 μV/K in the median, and nine in ten by under 70."}, "notes": ["BoltzTraP2 interpolated the bands from 657 k-points that symmetry leaves distinct, and misses further points near the edges by about 2 meV.", "Each mass is that of one parabolic band with as many electrons and the same conductivity or Seebeck coefficient. Those are of the electrons alone, and count the undoped crystal's own among them.", "The values without an axis are for grains of all orientations side by side. In so low a symmetry the axes are the conductivity's principal ones, which are found anew at each doping and temperature.", "While one sign of carrier conducts, the coefficient depends on how the relaxation time changes with energy, and not on its length. The second set of values has scattering in proportion to the density of states, which in doped crystals missed measurements by more, nearly always falling short, and sometimes had the wrong sign.", "Doping only moves the Fermi level in the static crystal's bands, which is crude at 10²¹ per cm³. Phonon drag and polarons are left out, and whether the crystal can be so doped or so heated isn't calculated."], "caution": "Some of these results are doubtful; see the notes after them.", "structure": {"cell": {"a": 6.384, "b": 6.352, "c": 6.433, "beta": 114.83}, "sites": [["Rh", "4e", 0.2152, 0.008, 0.2062], ["Sb", "4e", 0.3445, 0.6285, 0.134], ["As", "4e", 0.1524, 0.1368, 0.8252]], "relaxed_in": "r²SCAN", "starting_structure": "a calculated one from the Materials Project"}, "values": {"net_doping_per_cm3": [1e+18, 1e+19, 1e+20, 1e+21], "seebeck_coefficient_microvolt_per_K": {"300 K": [-486, -292, -125, -70], "600 K": [-468, -413, -234, -119], "900 K": [42, -285, -307, -154]}, "seebeck_coefficient_with_scattering_by_density_of_states_microvolt_per_K": {"300 K": [-422, -231, -73, -5], "600 K": [-444, -320, -136, -31], "900 K": [-61, -262, -196, -68]}, "seebeck_coefficient_by_axis_microvolt_per_K": {"best conducting": {"300 K": [-476, -282, -116, -63], "600 K": [-461, -391, -211, -112], "900 K": [53, -265, -281, -147]}, "second": {"300 K": [-509, -312, -134, -89], "600 K": [-423, -421, -237, -137], "900 K": [135, -223, -355, -166]}, "third": {"300 K": [-495, -301, -140, -62], "600 K": [-549, -466, -288, -112], "900 K": [-119, -394, -304, -150]}}, "conductivity_over_relaxation_time_1e18_per_ohm_m_s": {"300 K": [0.059, 0.59, 5.9, 44], "600 K": [0.065, 0.54, 5.3, 43], "900 K": [0.52, 0.69, 4.7, 40]}, "conductivity_over_relaxation_time_by_axis_1e18_per_ohm_m_s": {"best conducting": {"300 K": [0.11, 1.1, 10, 63], "600 K": [0.11, 0.92, 8.5, 59], "900 K": [0.78, 1.0, 6.9, 55]}, "second": {"300 K": [0.037, 0.38, 4.3, 36], "600 K": [0.049, 0.39, 3.9, 37], "900 K": [0.47, 0.54, 3.7, 37]}, "third": {"300 K": [0.028, 0.28, 2.9, 33], "600 K": [0.037, 0.32, 3.4, 31], "900 K": [0.33, 0.5, 3.5, 29]}}, "undoped_seebeck_coefficient_microvolt_per_K": {"300 K": 173, "600 K": 123, "900 K": 93}, "undoped_seebeck_coefficient_with_scattering_by_density_of_states_microvolt_per_K": {"300 K": -130, "600 K": -84, "900 K": -21}, "undoped_seebeck_coefficient_by_axis_microvolt_per_K": {"best conducting": {"300 K": 56, "600 K": 93, "900 K": 102}, "second": {"300 K": 453, "600 K": 249, "900 K": 182}, "third": {"300 K": 86, "600 K": -7, "900 K": -66}}, "undoped_conductivity_over_relaxation_time_1e18_per_ohm_m_s": {"300 K": 3.5e-05, "600 K": 0.038, "900 K": 0.53}, "undoped_conductivity_over_relaxation_time_by_axis_1e18_per_ohm_m_s": {"best conducting": {"300 K": 6e-05, "600 K": 0.061, "900 K": 0.79}, "second": {"300 K": 3e-05, "600 K": 0.034, "900 K": 0.48}, "third": {"300 K": 1.6e-05, "600 K": 0.019, "900 K": 0.32}}, "undoped_carriers_of_each_sign_per_cm3": {"300 K": 260000000000000.0, "600 K": 3e+17, "900 K": 4.7e+18}, "fermi_level_above_the_conduction_band_bottom_eV": {"300 K": [-0.08, -0.01, 0.08, 0.25], "600 K": [-0.22, -0.1, 0.04, 0.23], "900 K": [-0.27, -0.21, -0.03, 0.2]}, "conductivity_mass_in_electron_masses": {"300 K": [0.48, 0.48, 0.48, 0.64], "600 K": [0.52, 0.52, 0.54, 0.66], "900 K": [0.59, 0.59, 0.6, 0.7]}, "seebeck_mass_in_electron_masses": {"300 K": [0.94, 0.95, 1.0, 2.4], "600 K": [1.2, 1.3, 1.4, 2.2], "900 K": [1.6, 1.6, 1.7, 2.1]}, "highest_power_factor_over_relaxation_time_1e10_W_per_m_K2_s": {"300 K": 22, "600 K": 61, "900 K": 95}, "doping_at_that_power_factor_per_cm3": {"300 K": 1e+21, "600 K": 1e+21, "900 K": 1e+21}, "seebeck_coefficient_at_that_power_factor_microvolt_per_K": {"300 K": -70, "600 K": -119, "900 K": -154}, "with_a_coefficient_of_at_least_100_microvolt_per_K": {"highest_power_factor_over_relaxation_time_1e10_W_per_m_K2_s": {"300 K": 9.7}, "doping_at_that_power_factor_per_cm3": {"300 K": 2e+20}, "seebeck_coefficient_at_that_power_factor_microvolt_per_K": {"300 K": -101}}, "gap_of_these_bands_eV": 0.59}, "ground_state": {"method": "r²SCAN", "program": "dft", "energy_above_hull_meV_per_atom": 0, "magnetic_order": "none"}, "notes_on_the_results": {"notes": ["The bands are r²SCAN's, corrected by a fit to HSE06's own levels at 51 k-points. Near the edges the fit misses a point that is left out of it by about 14 meV, on average.", "The bands have a gap of 0.59 eV, against a gap of 0.38 eV in r²SCAN with spin–orbit coupling. HSE06 was made self-consistent on a thin k-mesh, which can widen a narrow gap by about 0.05 eV.", "Within 0.3 eV of their bottom, the conduction bands have minima at the zone-boundary point k = (0.5, 0, 0) (one valley), at the zone-boundary point k = (0.5, 0.5, −0.5) (one valley, 0.02 eV higher), at the zone-boundary point k = (0.5, 0.5, −0.5) (one valley, 0.14 eV higher), at a point near k = (0.21, 0.38, 0.2) (2 valleys, 0.21 eV higher) and further off at other points. Here k is in the reciprocal axes of the conventional cell. Valleys with a barrier of under 15 meV between them count as one.", "The undoped crystal's own electrons and holes change the coefficient by 10 μV/K or more up to 10¹⁸ per cm³ at 600 K and up to 10¹⁹ at 900 K, and the second set's often at heavier doping and lower temperature too. Those values, of which some even have their sign reversed, hang on the gap, and on giving electrons and holes the same relaxation time.", "The undoped values hang on the gap, and the coefficient above all on the assumption that electrons and holes have the same relaxation time. At 300, 600 and 900 K the two sets disagree even in its sign, so the bands alone don't settle it. At 300 K they hold only for a perfect crystal, since a real one's defects can outnumber so few carriers. At 300 K the coefficient can be tens of μV/K off, since the sums count no state over 18 kT from the Fermi level.", "The highest power factor is sought among the dopings of 10¹⁷ to 10²¹ per cm³ that give the coefficient the carriers' own sign, and leave the Fermi level within 0.5 eV of the gap. At 300, 600 and 900 K it is still rising at one of those limits. At 300 K its coefficient is under 100 μV/K in size, so the carriers' own conduction of heat would leave a poor thermoelectric.", "The remaining notes are on the crystal's structure and ground state.", "In r²SCAN, a gap as narrow as this crystal's is often half the real one, or less."]}, "run_times": {"this_property": ["r²SCAN+SOC single point with band energies, 13 runs (12 atoms, 72 k-points): from 22 s (bands at 65 k-points) to 81 s (bands at 64 k-points) on 16 vCPUs, summing to 10 min.", "Gaussian-process model of a hybrid's correction to the bands, 4 runs: 2 to 3 s each on 4 vCPUs (AMD EPYC), summing to 10 s.", "HSE06+SOC single point with band energies, 6 runs (12 atoms, 20 k-points, light settings): from 89 s (bands at 6 k-points) to 2.5 min (bands at 9 k-points) on 32 vCPUs (Intel Xeon), summing to 13 min.", "BoltzTraP2, band interpolation and Boltzmann transport (12 atoms, 8 bands, 657 irreducible k-points): 37 s on 4 vCPUs (AMD EPYC).", "BoltzTraP2, band interpolation and search for valleys (12 atoms, 8 bands, 657 irreducible k-points): 34 s on 4 vCPUs (AMD EPYC).", "Together these used 9.5 vCPU-hours."]}}